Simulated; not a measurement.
{"title": "Selective deposition: Hf(NMe₂)₄ [tetrakis(dimethylamido)hafnium] on a layer of the inhibitor Et₂S [diethyl sulfide] on bare Cu(111)", "layer": {"each_molecule_binds_by": "Et₂S → C₄H₉S* + ½ H₂", "molecules_in_the_full_cell": 4, "molecules_per_nm2": 2.7, "note": "The layer is taken as given here, whether or not it would form and last at a process's temperature."}, "notation": "A star marks what is bound to the surface, and an inhibitor's group is written as its formula in square brackets.", "series": [{"series": "Selective deposition: Hf(NMe₂)₄ [tetrakis(dimethylamido)hafnium] on a layer of Et₂S [diethyl sulfide] on each surface", "what_changes": "the surface"}, {"series": "Selective deposition: each precursor on a layer of Et₂S [diethyl sulfide] on bare Cu(111)", "what_changes": "the precursor"}, {"series": "Selective deposition: Hf(NMe₂)₄ [tetrakis(dimethylamido)hafnium] on a layer of each inhibitor on bare Cu(111)", "what_changes": "the inhibitor"}], "method": {"slab": "The slab was cut from the bulk crystal, with 4 atomic layers. The lowest 2 are held at the bulk's places. Its pattern was then repeated in a wider cell. Learned potentials proposed the layer's packing. For this record DFT relaxed all but the 54 held atoms of the slab's 164 (Cu₁₀₈C₁₆H₃₆S₄), in a periodic cell of 13.08 by 13.08 Å at 120° (1.48 nm²) that is 30 Å high. Those atoms and that height are the full layer's.", "dft": "Plane-wave PAW DFT, with a cutoff of 510 eV (around which the plane waves fade out), a 2×2 mesh of k-points shifted from Γ by 0.5 and 0.5 of a step, Gaussian smearing of 0.2 eV and a dipole correction. Each gas is one molecule in a box, at the same cutoff. Structures were converged on r²SCAN+rVV10's own forces, to 0.05 eV/Å, or at worst 0.1, unless a doubt says otherwise, by our optimiser, in which a learned potential only chooses the next point. Each energy is then a single point with a search for lower electronic states, magnetic ones included. The values in optB88-vdW and rev-vdW-DF2 are such single points on r²SCAN+rVV10's structures, and not those methods' own minima or saddles.", "search": "The structures were proposed by the potential PET-MAD (PET-MAD-S 1.6, learned from r²SCAN without spin), with D3(BJ) added. For binding, the whole precursor was dropped on the layer from up to 28 starts, and the lowest were briefly annealed with the layer. A reaction's own start counts as bound too, unless the potential's way in to it has a hump that would hinder it. A lower start behind such a hump is noted, or listed as a reaction if it binds by over 1.8 eV. Each search's energies count from the lowest, in DFT, of a few forms of the layer alone, among them any lower one that it had itself made. These reactions were searched, unless a note says otherwise: up to three sorts with the face itself, at the roomiest places that the layer leaves, and the likeliest of a few sorts of attack on the inhibitor. For each, the precursor was lowered into the layer from up to 28 starts, held with its bonds half made, and annealed. The lowest structures were climbed to saddles, or scanned along those bonds. Where the top was low, the precursor was also drawn back out by stages, to look for a higher point on its way in. DFT then converged the best path's top and its products, but didn't follow the path between them. A saddle has a negative curvature in DFT along the reacting bonds, and may have soft unstable motions besides. Where none was reached, the top is a structure that springs held, without the springs' energy, which can lie above or below the true saddle. Where the way in has a top too, the values are for the one whose free energy at 500 K is estimated to be higher, and each rate takes whichever is higher by its own method and temperature. A second learned potential also annealed some of the best structures, and its structure is used where DFT found that clearly lower. A lower pose or path, or another reaction altogether, may exist.", "states": "All of these are r²SCAN+rVV10's, unless a key names another method. An atom's number is its place in the cell, and a bonded neighbour is any atom within about 1.3 times the sum of the covalent radii, which at a saddle can be a mere contact. Energies count from the surface before the step, with any arriving gas far away. Atoms' moments are Hirshfeld's. The dipole is the whole cell's, and is positive where its positive end is on top. The room above a site is the mean distance to the inhibitors' nearest heavy atom from points 1.5, 3 and 4.5 Å above it, each counted up to 6 Å. Positions are those of the precursor and the atoms that hold it, with the vacuum along +z.", "rates": "Rates are by transition-state theory, from each named method's energies on r²SCAN+rVV10's structures, with a value for each temperature. The spread is the range of the methods' logarithms. rev-vdW-DF2 and optB88-vdW are close kin, so their agreement shows little. Gases are ideal, with their translation, rigid rotation, symmetry number and spin. Estimated vibrations come from a rule of ours, which turns a gas's rigid motions into soft vibrations and is fitted to calculated ones, so their prefactors are only typical ones. On 919 calculated states, most of them outside that fit, it misses the free energy's thermal part by 12% on average (about 13-fold in a rate at 280 °C), and by far more with bulky ligands, so it's shifted to match a like calculated state where there is one. For a bulky precursor that is bonded or reacting on an insulator's layer, that shift instead comes from fits of ours to how tightly its structure is held, made on about 4,000 calculated states. With each face left out in turn, they miss those states' thermal part by 5% on average (about threefold in a rate at 250 °C). They're less sure in the most crowded states, and at a top that is no saddle. On a conductor's layer the same fits are used, and are less sure, since they were made on insulators. They're corrected there by half of their mean miss on the clean face, for that precursor or else for others. Every site is taken to cover 0.2 nm², to match the calculated one, to ignore its neighbours and to trap each molecule that strikes it while it's empty. Desorption follows from that by detailed balance. “At once” marks a constant over kT/h, about 10¹³ s⁻¹, where this theory fails and no spread is given. A reaction's rate is how fast an unreacted site is converted for good, if that were its only reaction. A product can fall back until its by-product leaves, or until a further step uses it up, which is assumed to take a second. Only the time that a site spends unreacted is counted, so a rate can exceed that step's. An H atom that splits off an arriving molecule on a metal is assumed not to return. The rate includes the wait for a molecule, so it can't exceed the collisions, and methods that all reach that limit may still differ on the barrier. Tunnelling, other conformers and a weakly bound molecule's free gliding are left out, so the spread isn't the whole error. These are single steps on an ideal face, and not rates of growth."}, "known_errors": ["This method's transition states missed our check against measurements: r²SCAN+rVV10 put 18 of 19, mostly of small molecules on silicon and metals, lower against the gas than experiments do, and was off by 0.38 eV on average (76% of their mean size, or 3.7 decades in a rate at 250 °C), and rev-vdW-DF2 by 0.30 eV (59%). A second check judged r²SCAN+rVV10's mean errors by pass marks that we fixed beforehand. Its measurements are mostly of small molecules, and its desorptions mostly of weakly bound ones, near 200 K. The 55 free-energy barriers to desorption from metals were 22% off, mostly too high, which passes, but is no better than guessing one value for all (rev-vdW-DF2 was 30% off, mostly too low, and misses). Without Au and Ag r²SCAN+rVV10's error is 32%, which would miss. The 31 on bare oxides and graphite were 18% off, which passes (rev-vdW-DF2 was 29% off, and misses). The 20 prefactors of desorption were 1.5 decades off, mostly too high, which only just passes, but is no better than guessing one value for all. The 16 free-energy barriers to a first reaction on metals were 26% off, mostly too low, which misses (rev-vdW-DF2 was 26% off, mostly too low, and misses). The 14 free-energy barriers to a layer's decomposition on metals were 51% off, mostly too high, which misses, and is no better than guessing one value for all (rev-vdW-DF2 was 50% off, and misses). The worst was four times too high, in a perfect layer that left its fragments no free site, and 3 more layers gave no value. The 10 chances that a precursor reacts at a collision were 4.2 decades off, too high in 8, which misses, and is no better than guessing one value for all (rev-vdW-DF2 was 4.0 decades off, too high in 8, and misses). About half of those references are our estimates from the dose that saturates a face, whereas the calculation is for its best site. The 12 chances that H₂ or CH₄ reacts at a collision with a metal were 1.6 decades off, too high in 12, which passes (rev-vdW-DF2 was 1.0 decades off, too high in 10, and passes). The 43 full layers' densities were 27% off, which misses. On metals the outcome was right for 42 of 43 molecules that react on heating, and 18 of 27 that leave whole, which misses. Another 5 of its slowest cases hadn't ended. No rate was checked for a precursor of Mo, Ru or Hf, on a native oxide, or for any precursor on a layer.", "The layer is one packing in a small periodic cell, on an ideal slab, and a missing molecule repeats in every cell. A real layer has a range of gaps, and boundaries and dirt, and can spread aside to make room. A co-reactant can also change it, as by hydrolysing a silane's remaining ligands. So these numbers don't say whether a real film grows. No barrier in a layer has been checked against a measurement.", "Forty cases on layers were searched again, from another seed and with twice the effort. In r²SCAN+rVV10, 76 bound states moved by 0.06 eV on average (5% of the binding), and three were lower by 0.2 to 0.9 eV. 126 reactions' tops moved by 0.15 eV (13% of their mean distance from the gas's level): 12 were lower by 0.2 to 1.3 eV, and 14 higher by 0.2 to 1.0. So the fastest rate at 250 °C moved over a hundredfold on 17 of 75 faces. Both searches share their potentials and their rules for sites, and can miss the same path.", "Outside the rates, energies are electronic ones, extrapolated to no smearing, with no zero-point, thermal or entropy terms and no spin–orbit coupling. They hold for this slab and coverage, and the slab's size wasn't varied for this case.", "These are calculated steps on ideal slabs, and no forecast of whether or where a film grows, even where the methods agree. A rule that we built on such steps called 22 of 50 published cases of selective deposition rightly (44%), where always saying “no selectivity” gets 25."], "on_the_full_layer": {"the_layer_alone": {"room_above_the_roomiest_site_Å": 2.5, "work_function_eV": 3.11, "dipole_e_Å": 1.52}, "binding": {"value": {"quantity": "adsorption energy of the whole precursor, which is negative where it binds", "eV": {"r²SCAN+rVV10": -0.76, "optB88-vdW": -0.93, "rev-vdW-DF2": -0.64}, "agreement": "The slab's 3 methods with dispersion agree on the sign, and span 0.29 eV, or 38% of r²SCAN+rVV10's value."}, "held_by": "no bond or hydrogen bond, going by distances", "shortest_distances_Å": {"its Hf to an inhibitor's H": 3.2}, "height_of_its_Hf_above_the_undisturbed_layer's_highest_heavy_atom_Å": 3.5, "bader_charge_of_the_bound_molecule_e": 0.02}, "reactions": [{"sort": "scission of one of its C–H bonds", "equation": "Hf(NMe₂)₄ → C₈H₂₃HfN₄* + H*, by C–H scission", "outcome": "DFT converged a saddle, which in the learned potential leads from the whole precursor to the products.", "doubts": ["Some of these results are doubtful; see the notes after them."], "values": [{"quantity": "energy of the saddle, from the layer and the gas apart", "eV": {"r²SCAN+rVV10": 0.76, "optB88-vdW": 0.81, "rev-vdW-DF2": 1.04}, "agreement": "The slab's 3 methods with dispersion agree on the sign, and span 0.28 eV, or 37% of r²SCAN+rVV10's value."}, {"quantity": "barrier, from the bound precursor to the saddle", "eV": {"r²SCAN+rVV10": 1.52, "optB88-vdW": 1.74, "rev-vdW-DF2": 1.68}, "agreement": "The slab's 3 methods with dispersion span 0.22 eV, or 14% of r²SCAN+rVV10's value."}, {"quantity": "reaction energy with all the products on the surface, from the layer and the gas apart", "eV": {"r²SCAN+rVV10": 0.53, "optB88-vdW": 0.56, "rev-vdW-DF2": 0.82}, "agreement": "The slab's 3 methods with dispersion agree on the sign, and span 0.29 eV, or 55% of r²SCAN+rVV10's value."}], "states": [{"state": "the reaction's top", "energy_eV": 0.76, "lengths_Å": {"C166–H169": 2.03, "H169–Cu105": 1.78, "C166–Cu105": 3.1}, "height_of_its_Hf_above_the_undisturbed_layer's_highest_heavy_atom_Å": 2.0, "bonded_neighbours_Å": {"Cu105": "H169 1.78, 9 Cu at 2.47 to 2.55", "C166": "H170 1.08, H171 1.08, N167 1.33", "H169": "Cu102 1.75, Cu105 1.78"}, "bader_charges_e": {"Cu105": 0.06, "C166": 0.53, "H169": -0.26}, "work_function_eV": 2.32, "dipole_e_Å": 2.16}, {"state": "the products on the surface", "energy_eV": 0.53, "lengths_Å": {"C166–H169": 4.55, "H169–Cu105": 3.12, "C166–Cu105": 3.65}, "height_of_its_Hf_above_the_undisturbed_layer's_highest_heavy_atom_Å": 2.4, "bonded_neighbours_Å": {"Cu105": "9 Cu at 2.47 to 2.52", "C166": "H171 1.08, H170 1.09, N167 1.33", "H169": "Cu108 1.72, Cu107 1.73, Cu106 1.74"}, "bader_charges_e": {"Cu105": -0.04, "C166": 0.49, "H169": -0.32}, "moments_muB": {"cell": 0.62, "Cu105": 0.0, "C166": 0.31, "H169": 0.0}, "work_function_eV": 2.35, "dipole_e_Å": 2.13}], "positions_Å": {"the reaction's top": "Cu102 2.86 10.06 12.13; Cu105 2.87 7.56 12.17; Hf165 3.48 8.82 17.95; C166 2.29 8.14 15.16; N167 3.38 8.15 15.92; C168 4.37 7.13 15.61; H169 2.29 8.84 13.25; H170 2.01 7.25 14.60; H171 1.52 8.88 15.35; H172 3.94 6.12 15.65; H173 5.21 7.20 16.31; H174 4.77 7.28 14.59; C175 1.14 10.56 18.00; N176 2.51 10.51 18.47; C177 2.88 11.69 19.21; H178 0.97 11.41 17.32; H179 0.87 9.65 17.44; H180 0.42 10.65 18.83; H181 3.90 11.60 19.59; H182 2.21 11.85 20.06; H183 2.83 12.59 18.58; C184 1.38 7.51 19.84; N185 2.45 7.35 18.87; C186 2.66 5.95 18.56; H187 1.23 8.57 20.07; H188 1.60 6.98 20.77; H189 0.43 7.11 19.45; H190 3.45 5.82 17.82; H191 2.95 5.38 19.46; H192 1.76 5.49 18.15; C193 6.10 7.54 18.95; N194 5.40 8.76 18.59; C195 6.23 9.93 18.82; H196 5.47 6.66 18.79; H197 7.01 7.41 18.34; H198 6.41 7.55 20.00; H199 5.71 10.84 18.51; H200 6.49 10.03 19.88; H201 7.17 9.88 18.25"}, "notes_on_the_results": {"doubts": ["Its product has a HfC₈H₂₃N₄ with no bond to the face or the layer. Whether that would stay wasn't calculated.", "The search moved inhibitors by up to 2.6 Å across the face, and the energies include that. No barrier to those moves was calculated, so the layer may block more than this shows."]}}, {"sort": "scission of its Hf–NMe₂ bond", "equation": "Hf(NMe₂)₄ → Hf(NMe₂)₃* + NMe₂*"}, {"sort": "an attack at the S that anchors the inhibitor, with a ligand going to the face's Cu", "equation": "[C₄H₉S]* + Hf(NMe₂)₄ → NMe₂* + [C₄H₉S]Hf(NMe₂)₃*"}], "rates": {"celsius": [150, 250, 350], "gas_pressure_Pa": 10, "log10_collisions_with_a_site_per_second": [4.1, 4.1, 4.0], "the_whole_molecule": {"vibrations": "estimated", "entropy_of_adsorption_J_per_mol_K_at_250_C_and_1_bar": -215, "desorption": {"log10_prefactor_per_second_at_250_C": 19.1, "arrhenius_activation_energy_eV_at_250_C": {"r²SCAN+rVV10": 0.65, "optB88-vdW": 0.82}, "log10_rate_constant_per_second": {"r²SCAN+rVV10": [11.4, 12.9, "at once"], "rev-vdW-DF2": [12.8, "at once", "at once"], "optB88-vdW": [9.3, 11.2, 12.5], "spread": [3.5, null, null]}}, "log10_share_of_sites_taken_if_it_did_not_react": {"r²SCAN+rVV10": [-7.3, -8.8, -9.8], "rev-vdW-DF2": [-8.6, -9.9, -10.8], "optB88-vdW": [-5.2, -7.1, -8.4], "spread": [3.4, 2.8, 2.4]}}, "reactions": [{"equation": "Hf(NMe₂)₄ → C₈H₂₃HfN₄* + H*, by C–H scission", "note": "By r²SCAN+rVV10 at 150 °C its H could return within a second, so its rate holds only if that H is carried off.", "vibrations": "estimated", "over_its_transition_state_from_the_bound_molecule": {"log10_prefactor_per_second_at_250_C": 11.6, "arrhenius_activation_energy_eV_at_250_C": {"r²SCAN+rVV10": 1.38, "rev-vdW-DF2": 1.54, "optB88-vdW": 1.6}, "log10_rate_constant_per_second": {"r²SCAN+rVV10": [-4.9, -1.7, 0.4], "rev-vdW-DF2": [-6.7, -3.2, -0.8], "optB88-vdW": [-7.5, -3.8, -1.4], "spread": [2.6, 2.1, 1.8]}}, "log10_reverse_rate_constant_per_second": {"r²SCAN+rVV10": [9.0, 9.6, 10.0], "rev-vdW-DF2": [9.1, 9.6, 10.0], "optB88-vdW": [8.7, 9.4, 9.8], "spread": [0.4, 0.2, 0.2]}, "log10_chance_that_a_colliding_molecule_reacts_before_it_leaves": {"r²SCAN+rVV10": [-16.2, -14.6, -13.4], "rev-vdW-DF2": [-19.5, -17.2, -15.6], "optB88-vdW": [-16.8, -15.1, -13.8], "spread": [3.3, 2.6, 2.2]}, "log10_rate_per_site_per_second_if_it_were_the_only_reaction": {"r²SCAN+rVV10": [-12.1, -10.5, -9.4], "rev-vdW-DF2": [-15.4, -13.1, -11.6], "optB88-vdW": [-12.7, -11.0, -9.8], "spread": [3.3, 2.6, 2.2]}}, {"equation": "Hf(NMe₂)₄ → Hf(NMe₂)₃* + NMe₂*"}, {"equation": "[C₄H₉S]* + Hf(NMe₂)₄ → NMe₂* + [C₄H₉S]Hf(NMe₂)₃*, where the inhibitor's group is in square brackets", "note": "By r²SCAN+rVV10 at 150 °C its product mostly falls back, so its rate rests on the assumed further step, and would be higher if that is quicker.", "vibrations": "estimated", "over_its_transition_state_from_the_bound_molecule": {"log10_prefactor_per_second_at_250_C": 9.9, "log10_rate_constant_per_second": {"r²SCAN+rVV10": [-12.1, -7.9, -5.1], "rev-vdW-DF2": [-14.1, -9.5, -6.4], "optB88-vdW": [-13.5, -9.0, -6.0], "spread": [2.0, 1.6, 1.3]}}, "log10_rate_per_site_per_second_if_it_were_the_only_reaction": {"r²SCAN+rVV10": [-25.3, -23.7, -22.6], "rev-vdW-DF2": [-28.1, -26.0, -24.6], "optB88-vdW": [-24.4, -23.0, -22.0], "spread": [3.7, 3.0, 2.6]}}]}}, "on_the_layer_with_one_molecule_missing": {"the_layer_alone": {"room_above_the_roomiest_site_Å": 4.3, "work_function_eV": 3.37, "dipole_e_Å": 1.3}, "binding": {"value": {"quantity": "adsorption energy of the whole precursor, which is negative where it binds", "eV": {"r²SCAN+rVV10": -1.04, "optB88-vdW": -1.19, "rev-vdW-DF2": -0.85}, "agreement": "The slab's 3 methods with dispersion agree on the sign, and span 0.34 eV, or 33% of r²SCAN+rVV10's value."}, "held_by": "no bond or hydrogen bond, going by distances", "shortest_distances_Å": {"its H to the face's Cu": 2.39}, "height_of_its_Hf_above_the_undisturbed_layer's_highest_heavy_atom_Å": 1.8, "bader_charge_of_the_bound_molecule_e": -0.01}, "reactions": [{"sort": "scission of one of its C–H bonds", "equation": "Hf(NMe₂)₄ → C₈H₂₃HfN₄* + H*, by C–H scission", "outcome": "DFT converged a saddle, which in the learned potential leads from the whole precursor to the products. On the way in between the inhibitors, the potential found no hump that lay above both its own top of the reaction and a level 1.1 eV under the gas.", "values": [{"quantity": "energy of the saddle, from the layer and the gas apart", "eV": {"r²SCAN+rVV10": 0.05, "optB88-vdW": 0.0, "rev-vdW-DF2": 0.3}, "agreement": "The slab's 3 methods with dispersion span 0.30 eV, about a value near zero."}, {"quantity": "barrier, from the bound precursor to the saddle", "eV": {"r²SCAN+rVV10": 1.09, "optB88-vdW": 1.19, "rev-vdW-DF2": 1.15}, "agreement": "The slab's 3 methods with dispersion span 0.10 eV, or 9% of r²SCAN+rVV10's value."}, {"quantity": "reaction energy with all the products on the surface, from the layer and the gas apart", "eV": {"r²SCAN+rVV10": -0.39, "optB88-vdW": -0.48, "rev-vdW-DF2": -0.14}, "agreement": "The slab's 3 methods with dispersion agree on the sign, and span 0.34 eV, or 87% of r²SCAN+rVV10's value."}], "states": [{"state": "the reaction's top", "energy_eV": 0.05, "lengths_Å": {"C152–H155": 2.21, "H155–Cu87": 1.65, "C152–Cu87": 3.18}, "height_of_its_Hf_above_the_undisturbed_layer's_highest_heavy_atom_Å": 1.3, "bonded_neighbours_Å": {"Cu87": "H155 1.65, 9 Cu at 2.48 to 2.57", "C152": "H157 1.08, H156 1.09, N153 1.31", "H155": "Cu87 1.65, Cu92 1.68"}, "bader_charges_e": {"Cu87": 0.06, "C152": 0.59, "H155": -0.28}, "work_function_eV": 2.5, "dipole_e_Å": 2.02}, {"state": "the products on the surface", "energy_eV": -0.39, "lengths_Å": {"C152–H155": 4.1, "H155–Cu87": 1.73, "C152–Cu87": 3.43}, "height_of_its_Hf_above_the_undisturbed_layer's_highest_heavy_atom_Å": 1.0, "bonded_neighbours_Å": {"Cu87": "H155 1.73, 9 Cu at 2.48 to 2.56", "C152": "H157 1.10, H156 1.10, N153 1.41, Cu85 2.09", "H155": "Cu87 1.73, Cu91 1.74, Cu92 1.74"}, "bader_charges_e": {"Cu87": 0.09, "C152": 0.24, "H155": -0.32}, "work_function_eV": 3.13, "dipole_e_Å": 1.49}], "positions_Å": {"the reaction's top": "Cu87 2.90 2.51 12.19; Cu92 5.07 1.31 12.17; Hf151 2.44 1.57 17.17; C152 4.00 3.15 15.10; N153 2.87 3.15 15.77; C154 1.92 4.22 15.48; H155 3.95 1.88 13.29; H156 4.30 4.01 14.50; H157 4.74 2.38 15.30; H158 2.43 5.15 15.24; H159 1.26 4.36 16.34; H160 1.32 3.94 14.60; C161 1.44 -1.35 16.18; N162 1.40 0.09 16.33; C163 0.31 0.69 15.59; H164 1.51 -1.63 15.12; H165 2.31 -1.77 16.69; H166 0.53 -1.82 16.59; H167 0.35 1.80 15.65; H168 -0.67 0.39 15.98; H169 0.36 0.44 14.52; C170 5.41 1.73 18.31; N171 4.13 1.08 18.16; C172 4.04 -0.17 18.88; H173 5.42 2.69 17.78; H174 6.23 1.12 17.90; H175 5.65 1.93 19.37; H176 3.04 -0.62 18.75; H177 4.77 -0.91 18.52; H178 4.20 -0.04 19.96; C179 1.82 3.55 19.34; N180 1.23 2.59 18.43; C181 -0.22 2.57 18.55; H182 2.91 3.57 19.24; H183 1.45 4.56 19.15; H184 1.60 3.30 20.39; H185 -0.65 1.83 17.88; H186 -0.53 2.32 19.58; H187 -0.65 3.55 18.30"}}, {"sort": "scission of its Hf–NMe₂ bond", "equation": "Hf(NMe₂)₄ → Hf(NMe₂)₃* + NMe₂*", "outcome": "DFT converged a saddle.", "doubts": ["Some of these results are doubtful; see the notes after them."], "values": [{"quantity": "energy of the saddle, from the layer and the gas apart", "eV": {"r²SCAN+rVV10": -0.32, "optB88-vdW": 0.05, "rev-vdW-DF2": 0.3}, "agreement": "The slab's 3 methods with dispersion disagree on the sign, and span 0.62 eV, or 194% of r²SCAN+rVV10's value."}, {"quantity": "barrier, from the bound precursor to the saddle", "eV": {"r²SCAN+rVV10": 0.72, "optB88-vdW": 1.24, "rev-vdW-DF2": 1.15}, "agreement": "The slab's 3 methods with dispersion span 0.52 eV, or 72% of r²SCAN+rVV10's value."}, {"quantity": "reaction energy with all the products on the surface, from the layer and the gas apart", "eV": {"r²SCAN+rVV10": -0.39, "optB88-vdW": 0.01, "rev-vdW-DF2": 0.24}, "agreement": "The slab's 3 methods with dispersion disagree on the sign, and span 0.63 eV, or 162% of r²SCAN+rVV10's value."}], "states": [{"state": "the reaction's top", "energy_eV": -0.32, "lengths_Å": {"Hf151–N153": 3.05, "Hf151–Cu86": 2.9, "N153–Cu84": 2.02}, "height_of_its_Hf_above_the_undisturbed_layer's_highest_heavy_atom_Å": -0.9, "bonded_neighbours_Å": {"Cu84": "N153 2.02, 9 Cu at 2.47 to 2.71, Hf151 3.03", "Cu86": "9 Cu at 2.46 to 2.56, Hf151 2.90", "Hf151": "N180 2.02, N162 2.04, N171 2.05, Cu86 2.90, Cu84 3.03, Cu87 3.11", "N153": "C152 1.46, C154 1.46, Cu84 2.02, Cu104 2.23"}, "bader_charges_e": {"Cu84": 0.11, "Cu86": -0.26, "Hf151": 2.27, "N153": -1.14}, "work_function_eV": 3.06, "dipole_e_Å": 1.55}, {"state": "the products on the surface", "energy_eV": -0.39, "lengths_Å": {"Hf151–N153": 4.29, "Hf151–Cu86": 2.77, "N153–Cu84": 2.02}, "height_of_its_Hf_above_the_undisturbed_layer's_highest_heavy_atom_Å": -1.0, "bonded_neighbours_Å": {"Cu84": "N153 2.02, 9 Cu at 2.48 to 2.68", "Cu86": "9 Cu at 2.46 to 2.52, Hf151 2.77", "Hf151": "N162 2.03, N171 2.03, N180 2.04, Cu86 2.77, Cu91 3.17", "N153": "C152 1.46, C154 1.46, Cu104 2.00, Cu84 2.02"}, "bader_charges_e": {"Cu84": 0.18, "Cu86": -0.33, "Hf151": 2.25, "N153": -1.1}, "work_function_eV": 2.98, "dipole_e_Å": 1.61}], "notes_on_the_results": {"doubts": ["Its saddle wasn't followed down to the reactants and the products.", "The search moved inhibitors by up to 2.0 Å across the face, and the energies include that. No barrier to those moves was calculated, so the layer may block more than this shows."]}}, {"sort": "an attack at the S that anchors the inhibitor, with a ligand going to the face's Cu", "equation": "[C₄H₉S]* + Hf(NMe₂)₄ → NMe₂* + [C₄H₉S]Hf(NMe₂)₃*", "outcome": "DFT converged a saddle, which in the learned potential leads from the whole precursor to the products. On the way in between the inhibitors, the potential found no hump that lay above both its own top of the reaction and a level 1.1 eV under the gas.", "values": [{"quantity": "energy of the saddle, from the layer and the gas apart", "eV": {"r²SCAN+rVV10": 0.56, "optB88-vdW": 0.58, "rev-vdW-DF2": 0.89}, "agreement": "The slab's 3 methods with dispersion agree on the sign, and span 0.33 eV, or 59% of r²SCAN+rVV10's value."}, {"quantity": "barrier, from the bound precursor to the saddle", "eV": {"r²SCAN+rVV10": 1.6, "optB88-vdW": 1.77, "rev-vdW-DF2": 1.74}, "agreement": "The slab's 3 methods with dispersion span 0.17 eV, or 11% of r²SCAN+rVV10's value."}, {"quantity": "reaction energy with all the products on the surface, from the layer and the gas apart", "eV": {"r²SCAN+rVV10": 0.21, "optB88-vdW": 0.16, "rev-vdW-DF2": 0.49}, "agreement": "The slab's 3 methods with dispersion agree on the sign, and span 0.33 eV, or 157% of r²SCAN+rVV10's value."}], "states": [{"state": "the reaction's top", "energy_eV": 0.56, "lengths_Å": {"Hf151–S111": 2.73, "Hf151–N153": 3.34, "N153–Cu101": 1.99}, "height_of_its_Hf_above_the_undisturbed_layer's_highest_heavy_atom_Å": 0.9, "bonded_neighbours_Å": {"Cu101": "N153 1.99, 9 Cu at 2.47 to 2.66", "S111": "C112 1.83, C110 1.84, Cu102 2.49, Hf151 2.73", "Hf151": "N180 2.00, N162 2.02, N171 2.03, H157 2.21, S111 2.73", "N153": "C152 1.42, C154 1.46, Cu101 1.99"}, "bader_charges_e": {"Cu101": 0.2, "S111": -0.23, "Hf151": 2.32, "N153": -1.14}, "work_function_eV": 2.66, "dipole_e_Å": 1.9}, {"state": "the products on the surface", "energy_eV": 0.21, "lengths_Å": {"Hf151–S111": 2.64, "Hf151–N153": 5.02, "N153–Cu101": 2.03}, "height_of_its_Hf_above_the_undisturbed_layer's_highest_heavy_atom_Å": 1.3, "bonded_neighbours_Å": {"Cu101": "N153 2.03, 9 Cu at 2.48 to 2.63", "S111": "C112 1.83, C110 1.84, Hf151 2.64", "Hf151": "N180 1.99, N171 2.01, N162 2.02, S111 2.64, C179 2.84", "N153": "C154 1.45, C152 1.45, Cu101 2.03, Cu96 2.04"}, "bader_charges_e": {"Cu101": 0.18, "S111": -0.24, "Hf151": 2.32, "N153": -1.1}, "work_function_eV": 2.38, "dipole_e_Å": 2.12}]}], "rates": {"celsius": [150, 250, 350], "gas_pressure_Pa": 10, "log10_collisions_with_a_site_per_second": [4.1, 4.1, 4.0], "the_whole_molecule": {"vibrations": "estimated", "entropy_of_adsorption_J_per_mol_K_at_250_C_and_1_bar": -215, "desorption": {"log10_prefactor_per_second_at_250_C": 19.1, "arrhenius_activation_energy_eV_at_250_C": {"r²SCAN+rVV10": 0.92, "rev-vdW-DF2": 0.74, "optB88-vdW": 1.08}, "log10_rate_constant_per_second": {"r²SCAN+rVV10": [8.1, 10.2, 11.6], "rev-vdW-DF2": [10.3, 12.0, "at once"], "optB88-vdW": [6.2, 8.7, 10.4], "spread": [4.1, 3.3, null]}}, "log10_share_of_sites_taken_if_it_did_not_react": {"r²SCAN+rVV10": [-3.9, -6.1, -7.6], "rev-vdW-DF2": [-6.2, -7.9, -9.1], "optB88-vdW": [-2.1, -4.6, -6.3], "spread": [4.1, 3.3, 2.8]}}, "reactions": [{"equation": "Hf(NMe₂)₄ → C₈H₂₃HfN₄* + H*, by C–H scission", "note": "By r²SCAN+rVV10 at 150 °C its H could return within a second, so its rate holds only if that H is carried off.", "vibrations": "estimated", "over_its_transition_state_from_the_bound_molecule": {"log10_prefactor_per_second_at_250_C": 12.8, "arrhenius_activation_energy_eV_at_250_C": {"r²SCAN+rVV10": 0.96, "rev-vdW-DF2": 1.01, "optB88-vdW": 1.05}, "log10_rate_constant_per_second": {"r²SCAN+rVV10": [1.5, 3.6, 5.1], "rev-vdW-DF2": [0.8, 3.1, 4.6], "optB88-vdW": [0.3, 2.7, 4.3], "spread": [1.2, 0.9, 0.8]}}, "log10_reverse_rate_constant_per_second": {"r²SCAN+rVV10": [7.8, 8.8, 9.6], "rev-vdW-DF2": [7.7, 8.8, 9.5], "optB88-vdW": [7.3, 8.5, 9.3], "spread": [0.5, 0.3, 0.3]}, "log10_chance_that_a_colliding_molecule_reacts_before_it_leaves": {"r²SCAN+rVV10": [-6.6, -6.6, -6.5], "rev-vdW-DF2": [-9.5, -8.9, -8.5], "optB88-vdW": [-5.9, -6.0, -6.0], "spread": [3.6, 2.9, 2.5]}, "log10_rate_per_site_per_second_if_it_were_the_only_reaction": {"r²SCAN+rVV10": [-2.5, -2.5, -2.4], "rev-vdW-DF2": [-5.4, -4.8, -4.4], "optB88-vdW": [-1.8, -1.9, -2.0], "spread": [3.6, 2.9, 2.4]}}, {"equation": "Hf(NMe₂)₄ → Hf(NMe₂)₃* + NMe₂*", "note": "By r²SCAN+rVV10 at 150 °C its product mostly falls back, so its rate rests on the assumed further step, and would be higher if that is quicker, as when its parts move apart on the metal or one of them desorbs.", "vibrations": "estimated", "over_its_transition_state_from_the_bound_molecule": {"log10_prefactor_per_second_at_250_C": 9.3, "log10_rate_constant_per_second": {"r²SCAN+rVV10": [1.2, 2.7, 3.8], "rev-vdW-DF2": [-4.0, -1.5, 0.3], "optB88-vdW": [-5.1, -2.3, -0.5], "spread": [6.3, 5.0, 4.3]}}, "log10_rate_per_site_per_second_if_it_were_the_only_reaction": {"r²SCAN+rVV10": [-14.2, -15.2, -15.8], "rev-vdW-DF2": [-21.8, -21.3, -20.9], "optB88-vdW": [-19.0, -19.0, -19.0], "spread": [7.6, 6.1, 5.1]}}, {"equation": "[C₄H₉S]* + Hf(NMe₂)₄ → NMe₂* + [C₄H₉S]Hf(NMe₂)₃*, where the inhibitor's group is in square brackets", "note": "By r²SCAN+rVV10 at 150 °C its product mostly falls back, so its rate rests on the assumed further step, and would be higher if that is quicker.", "vibrations": "estimated", "over_its_transition_state_from_the_bound_molecule": {"log10_prefactor_per_second_at_250_C": 10.9, "log10_rate_constant_per_second": {"r²SCAN+rVV10": [-7.6, -4.1, -1.7], "rev-vdW-DF2": [-9.4, -5.5, -2.9], "optB88-vdW": [-9.7, -5.8, -3.1], "spread": [2.1, 1.7, 1.4]}}, "log10_rate_per_site_per_second_if_it_were_the_only_reaction": {"r²SCAN+rVV10": [-19.3, -18.8, -18.5], "rev-vdW-DF2": [-22.5, -21.5, -20.7], "optB88-vdW": [-18.7, -18.4, -18.1], "spread": [3.8, 3.1, 2.6]}}]}}, "run_times": ["annealing of the layer with the learned potential PET-MAD and D3(BJ), 2 runs (150 to 164 atoms): 424 to 443 s each on 16 vCPUs (AMD EPYC).", "search for the precursor's poses on the layer with the learned potential PET-MAD and D3(BJ), 2 runs (187 to 201 atoms): 853 to 1,059 s each on 16 vCPUs (AMD EPYC, Intel Xeon).", "search for the precursor's reaction in the layer with the learned potential PET-MAD and D3(BJ), 6 runs (187 to 201 atoms): 2,638 to 5,058 s each on 16 vCPUs (AMD EPYC, Intel Xeon).", "r²SCAN+rVV10 relaxation of a molecule in the DFT code, with the learned potential PET-MAD choosing the steps (37 atoms): 169 s on 16 vCPUs (AMD EPYC).", "r²SCAN+rVV10 single point of a molecule in the DFT code, with a search for lower electronic states (37 atoms): 47 s on 16 vCPUs (AMD EPYC).", "r²SCAN+rVV10 relaxation, with the learned potential PET-MAD choosing the steps, 28 runs (150 to 201 atoms): 62 to 2,479 s each on 16 vCPUs (AMD EPYC, Intel Xeon).", "anneals by molecular dynamics, and relaxations with a learned potential, and not DFT, 14 runs (187 to 201 atoms): 67 to 189 s each on one shared H100.", "r²SCAN+rVV10 single point, with a search for lower electronic states, 14 runs (150 to 201 atoms): 1,294 to 7,599 s each on 16 vCPUs (AMD EPYC, Intel Xeon).", "r²SCAN+rVV10 search for a saddle in the DFT code, with the learned potential PET-MAD choosing the steps, 9 runs (187 to 201 atoms): 422 to 6,108 s each on 16 vCPUs (AMD EPYC, Intel Xeon).", "r²SCAN+rVV10 relaxation, with the learned potential PET-MAD choosing the steps (201 atoms): 656 s on 32 vCPUs (AMD EPYC).", "r²SCAN+rVV10 single point, with a search for lower electronic states, 3 runs (201 atoms): 660 to 2,491 s each on 32 vCPUs (AMD EPYC, Intel Xeon).", "r²SCAN+rVV10 held relaxation, with the learned potential PET-MAD choosing the steps, 2 runs (201 atoms): 625 to 1,946 s each on 16 vCPUs (AMD EPYC, Intel Xeon).", "a run of the DFT code that needed more memory, 14 runs (187 to 201 atoms): 691 to 5,943 s each on 16 vCPUs (AMD EPYC, Intel Xeon).", "rev-vdW-DF2 single point, with a search for lower electronic states, 9 runs (150 to 201 atoms): 514 to 3,722 s each on 16 vCPUs (AMD EPYC, Intel Xeon).", "optB88-vdW single point, with a search for lower electronic states, 9 runs (150 to 201 atoms): 789 to 3,206 s each on 16 vCPUs (AMD EPYC, Intel Xeon).", "rev-vdW-DF2 single point of a molecule in the DFT code, with a search for lower electronic states (37 atoms): 23 s on 16 vCPUs (AMD EPYC).", "optB88-vdW single point of a molecule in the DFT code, with a search for lower electronic states (37 atoms): 24 s on 16 vCPUs (AMD EPYC).", "rev-vdW-DF2 single point, with a search for lower electronic states, 7 runs (187 to 201 atoms): 470 to 1,774 s each on 32 vCPUs (AMD EPYC, Intel Xeon).", "optB88-vdW single point, with a search for lower electronic states, 7 runs (187 to 201 atoms): 498 to 1,083 s each on 32 vCPUs (AMD EPYC, Intel Xeon)."]}